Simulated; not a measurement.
{"formula": "Ba2HfVS6", "space_group": "Fm-3m", "property": "optical response and colour of a metal", "method": {"name": "r²SCAN", "program": "dft", "known_error": "In our tests on 21 metals, its reflectance near 633 nm missed the measured one by 4 percentage points in the median, but by 19 to 28 in copper, TiN and AuAl₂, and in an earlier test by 38 in VN."}, "notes": ["The spectrum is that of independent particles, without local fields or spin–orbit coupling. The free electrons' damping isn't calculated, but taken as 0.1 eV. The transitions between bands are smeared by 0.1 eV, and their lifetimes, which would smooth peaks and dips, are left out.", "A reflectance is a flat surface's at normal incidence, and the colour is that of its mirror reflection in daylight. They and ε are means over polarisations. The film is free-standing and has that mean ε, and the sunlight is AM1.5G. The sphere is far smaller than the wavelength, and a value for a range is a mean over photon energy.", "These are the figures of the magnetic order that is given, and can change much with that order. The plasma energy and colour can be far off if the moments are false.", "The lowest plasmon is taken as the first energy at which ε₁ rises through zero with an ε₂ under 2, or under 5 if that zero is sharp. The strongest peak of energy loss can lie far higher. Over 8 eV ε₁ often grazes zero, so the plasmon can be many eV wide, and another zero could have counted. Its energy hasn't been tested against measurement.", "The remaining notes are on the crystal's structure and ground state.", "Without a U, r²SCAN can turn an insulating sulfide or selenide with moments into a metal, as r²SCAN did GaV₄S₈ in our tests, though most such metals had no gap in HSE06 either.", "r²SCAN can give a metal moments that are too large, or that the real one lacks, and can choose the wrong order."], "caution": "The crystal's structure or ground state is in some doubt; see the notes after the results.", "values": {"unscreened_plasma_energy_of_free_electrons_eV": 1.94, "lowest_plasmon_eV": 13.1, "interband_onset_eV": null, "reflectance_percent": {"450 nm": 31, "550 nm": 29, "633 nm": 27, "650 nm": 27}, "permittivity_at_633_nm": {"ε1": 8.0, "ε2": 4.7}, "interband_ε2": {"0.5 eV": 1.9, "0.75 eV": 2.7, "1 eV": 4.4, "1.25 eV": 3.6, "1.5 eV": 3.5, "2 eV": 4.7, "3 eV": 7.7, "5 eV": 4.5}, "colour_CIELAB": {"L*": 61, "a*": -2, "b*": -4, "C*": 4}, "sunlight_absorbed_by_an_opaque_piece_percent": 72, "daylight_through_a_10_nm_film_percent": 54, "absorption_of_a_small_sphere_in_water_um2_per_um3": {"400 to 700 nm": 10, "700 to 1350 nm": 4.8}, "mean_interband_ε2_from_800_to_2500_nm": 3.4}, "structure": {"cell": {"a": 9.733}, "sites": [["Ba", "8c", 0.25, 0.25, 0.25], ["Hf", "4a", 0, 0, 0], ["V", "4b", 0.5, 0.5, 0.5], ["S", "24e", 0.2561, 0, 0]], "relaxed_in": "r²SCAN", "starting_structure": "a calculated one from the Alexandria database"}, "ground_state": {"method": "r²SCAN", "program": "dft", "energy_above_hull_meV_per_atom": 99, "magnetic_order": "ferromagnetic"}, "notes_on_the_results": {"notes": ["The mean ε₁ first rises through zero at 0.64 eV, but with an ε₂ of 3.2 that is too damped to count as a plasmon. With such a loss a zero counts only if its width is under a fifth of its energy, and this one's width is 0.15 eV, which depends on the assumed damping. The lowest zero that is sharp, or has little loss, is the plasmon at 13.10 eV.", "Up to 8 eV, the mean ε₂ of the transitions between bands has local peaks of 4.4 at 1.0 eV, 9.0 at 3.8 eV and 7.7 at 5.7 eV. It is already over 1 at 0.3 eV, the lowest energy that is looked at, so no onset is given. A clear window, in which it stays under 1 just above the plasmon, is looked for only where the plasmon lies under 5 eV.", "Between 0.5 and 5 eV, a small sphere of it in water absorbs with its most prominent peak at 4.20 eV, where its cross-section for each volume is 54 μm² per μm³ and ε is 0.46 + 5.4i. The sphere's plasmon needs ε₁ near −3.5 and a small ε₂.", "The remaining notes are on the crystal's structure and ground state.", "The V ions lie on a symmetry axis and, by a rough count from the net moment, may have their d level partly filled. Uniform strains that split it led to no clearly lower state, but no run started from a Jahn–Teller distortion that alternates from ion to ion. So r²SCAN could have missed a gap that needs such a distortion, or an order of the orbitals or charges."]}, "run_times": {"this_property": ["r²SCAN single point with independent-particle optics (10 atoms, 8×8×8 k-mesh, 135 bands, k·p interpolation between the k-points, spin-polarised): 2.1 min on 4 vCPUs (Intel Xeon)."]}}